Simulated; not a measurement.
{"material": "P6₃/mmc V₂GaC(0001) on Pm-3m FeNi₃(111)", "family": "joints between two conductors", "design": {"substrate": "FeNi3", "film": "V2GaC", "fit": 1}, "method": "One abrupt interface between two stoichiometric slabs in vacuum, at 0 K, with the film strained to the substrate. Indices are on the axes of each space group's standard setting. Each crystal was relaxed beforehand in r²SCAN+rVV10 in VASP. The learned potential PET-MAD ranked its faces and endings, and with D3 chose the arrangement, and but for magnetic metals and some other magnets set the film's thinning and inner displacements and each slab's far face, which DFT holds as they are. r²SCAN+rVV10 in our DFT code (PAW, 480 eV, dipole correction) relaxed up to 6 Å on each side of the interface, and the same atoms of each slab alone, for up to three pairs of endings. The values are those of the pair with the highest work of separation less the cost of its two cuts, which is the potential's less what the bare slabs gain in DFT.", "check_against_measurements": {"summary": "The works were compared with published values for 30 pairs. The 6 pairs of solid elements, whose values rest on estimated surface energies, were 0.27 J/m² off (root mean square), but the 24 of a metal on a carbide, nitride or boride, mostly measured as liquid drops and then raised by 28% (the median by which the solid metals' calculated surface energies exceed their liquids' measured surface tensions), were 1.3 J/m² too high on average, and their differences hardly beat predicting none (1.15 against 1.26 J/m²). The work functions of 41 faces, nearly all of elements, were 0.31 eV off, and 0.11 eV too low on average. Works between other compounds, and the distance, are unchecked. About a fifth of the library was added after this comparison: most of its magnets, ordered alloys and semimetals, every crystal of over 24 atoms, and those with Pr, Nd or a noble gas.", "properties": {"work of separation": {"bar": "missed, with an error in a change of 1.18 J/m², against a bar of 0.45 and 1.44 for predicting no change", "least_change_taken_as_resolved": "1.45 J/m²"}, "contact potential": {"bar": "missed, with an error in a change of 0.41 eV, against a bar of 0.30 and 0.82 for predicting no change", "least_change_taken_as_resolved": "0.45 eV"}}}, "warnings": ["Nothing tests how far the two crystals would react in time, or whether this interface could be grown. Other faces, endings or oxygen contents can give very different values."], "substrate": {"formula": "FeNi3", "space_group": "Pm-3m", "lattice_lengths_A": [3.505, 3.505, 3.505], "face": "(111)", "cells_in_the_ending": 1, "outer_planes_before_relaxing": "FeNi₃, FeNi₃ at 2.0 Å", "on_the_relaxed_bare_face": "each element's outermost atom lies at a depth of 0.0 Å for Fe and 0.0 Å for Ni", "bare_work_function_eV": 5.16}, "film": {"formula": "V2GaC", "space_group": "P6_3/mmc", "lattice_lengths_A": [2.912, 2.912, 12.758], "face": "(0001)", "cells_in_the_ending": 1, "outer_planes_before_relaxing": "V, C at 1.1 Å, V at 2.2 Å", "on_the_relaxed_bare_face": "each element's outermost atom lies at a depth of 0.0 Å for V, 1.1 Å for C and 4.3 Å for Ga", "note": "The lattice lengths are the unstrained crystal's, and the bare levels the strained film's.", "bare_work_function_eV": 4.92}, "fit": "3 cells of V₂GaC(0001) on 1 of FeNi₃(111), with [01-10] along [10-1], in 21.3 Å² and 48 atoms; the film is strained by −1.7% and −1.7% in the plane and +1.3% along its normal", "values": {"work_of_separation_J_per_m2": 5.14, "shortest_distance_across_A": 2.31, "contact_potential_eV": -0.24}, "standard_errors": {}, "definitions": {"work_of_separation_J_per_m2": "The energy to part the interface into two relaxed slabs, with the film still strained.", "shortest_distance_across_A": "The shortest distance between an atom of the substrate and one of the film.", "contact_potential_eV": "The film's work function less the substrate's, on the bare faces that join."}, "search": ["the learned potential PET-MAD, with D3's dispersion, relaxed 32 placings of 2 pairs of endings, and has a work of separation of 6.25 J/m² for this one", "FeNi₃ ends, before relaxing and in one cell of its face, in FeNi₃, FeNi₃ at 2.0 Å", "V₂GaC ends, before relaxing and in one cell of its face, in V, C at 1.1 Å, V at 2.2 Å", "the potential has no spin, and was given Cr in place of Fe", "in the search, ferromagnetic FeNi₃ kept its bulk's structure throughout"], "other_endings": [], "bonding": "shortest distance across 2.31 Å (V–Ni, the film's atom first); contacts within 1.17 times their covalent radii and 0.7 Å of both atoms' shortest: V–Ni 28.2 per nm² at 2.31–2.95 Å, V–Fe 14.1 per nm² at 2.46–2.92 Å", "structure": {"cell_A": [[4.956, 0.0, 0.0], [-2.478, 4.292, 0.0], [0.0, 0.0, 38.4]], "symbols": "Fe Ni Ni Ni Fe Ni Ni Ni Fe Ni Ni Ni Fe Ni Ni Ni Fe Ni Ni Ni Fe Ni Ni Ni Ga V C V Ga V C V Ga V C V Ga V C V Ga V C V Ga V C V", "substrate_atoms": 24, "positions_from_the_learned_potential_A": [[2.48, 1.43, 7.67], [-1.24, 3.58, 7.67], [-0.0, 1.43, 7.67], [1.24, 3.58, 7.67], [0.0, 2.86, 9.7], [3.72, 0.72, 9.7], [2.48, 2.86, 9.7], [1.24, 0.72, 9.7], [0.0, 0.0, 11.72], [1.24, 2.15, 11.72], [2.48, -0.0, 11.72], [-1.24, 2.15, 11.72], [2.48, 1.43, 13.74], [-1.24, 3.58, 13.74], [-0.0, 1.43, 13.74], [1.24, 3.58, 13.74], [-0.0, 2.86, 15.77], [3.72, 0.72, 15.77], [2.48, 2.86, 15.77], [1.24, 0.72, 15.77], [0.0, 0.0, 17.79], [1.24, 2.15, 17.79], [2.48, -0.0, 17.79], [-1.24, 2.15, 17.79], [0.29, 0.49, 30.73], [-0.54, 1.92, 28.61], [1.11, 1.92, 27.5], [0.28, 0.49, 26.37], [-0.54, 1.92, 24.25], [0.27, 0.47, 22.15], [1.11, 1.92, 21.05], [-0.49, 1.87, 19.89], [2.77, 1.92, 30.73], [1.93, 3.35, 28.61], [-1.37, 3.35, 27.5], [2.76, 1.92, 26.37], [1.93, 3.34, 24.26], [2.76, 1.93, 22.13], [-1.36, 3.34, 21.0], [1.95, 3.38, 19.84], [0.29, 3.35, 30.73], [1.93, 0.49, 28.61], [3.58, 0.49, 27.5], [0.28, 3.35, 26.37], [1.94, 0.49, 24.25], [0.29, 3.35, 22.13], [3.57, 0.5, 21.0], [1.86, 0.51, 19.91]], "relaxed_positions_A": [[2.48, 1.43, 7.67], [-1.24, 3.58, 7.67], [0.0, 1.43, 7.67], [1.24, 3.58, 7.67], [0.0, 2.86, 9.7], [3.72, 0.72, 9.7], [2.48, 2.86, 9.7], [1.24, 0.72, 9.7], [0.0, 0.0, 11.72], [1.24, 2.15, 11.72], [2.48, 0.0, 11.72], [-1.24, 2.15, 11.72], [2.48, 1.43, 13.74], [-1.24, 3.57, 13.74], [0.0, 1.42, 13.74], [1.23, 3.57, 13.73], [-0.01, 2.82, 15.78], [3.72, 0.7, 15.74], [2.45, 2.86, 15.74], [1.27, 0.69, 15.75], [0.06, 0.04, 17.76], [1.25, 2.09, 17.82], [2.57, -0.08, 17.79], [-1.32, 2.13, 17.77], [0.29, 0.51, 30.75], [-0.54, 1.93, 28.64], [1.11, 1.93, 27.52], [0.28, 0.5, 26.39], [-0.54, 1.93, 24.29], [0.27, 0.5, 22.19], [1.11, 1.94, 21.1], [-0.49, 1.93, 19.92], [2.77, 1.94, 30.75], [1.93, 3.36, 28.64], [-1.37, 3.36, 27.52], [2.76, 1.93, 26.39], [1.93, 3.36, 24.29], [2.77, 1.94, 22.18], [-1.37, 3.36, 21.03], [1.92, 3.35, 19.93], [0.29, 3.37, 30.75], [1.93, 0.5, 28.64], [3.58, 0.5, 27.52], [0.28, 3.36, 26.39], [1.93, 0.51, 24.29], [0.28, 3.38, 22.18], [3.58, 0.51, 21.02], [1.89, 0.54, 19.94]], "largest_force_eV_per_A": 0.018}, "run_times": ["structure search with the learned potential PET-MAD and D3 (48 atoms): 126 s on 16 vCPUs (AMD EPYC).", "r²SCAN+rVV10 relaxation of a slab in our DFT code, 3 runs (24 to 48 atoms): 25 to 380 s each on 16 vCPUs (AMD EPYC).", "r²SCAN+rVV10 single point of a slab in our DFT code, 3 runs (24 to 48 atoms): 37 to 304 s each on 16 vCPUs (AMD EPYC, Intel Xeon)."]}